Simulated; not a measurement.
{"formula": "Hf4N3", "space_group": "C2/m", "property": "orbital make-up of the electronic states", "method": {"name": "r²SCAN, with Löwdin's projections of the states", "program": "our DFT code", "known_error": "In our tests on 61 crystals, our DFT code and VASP agreed within 0.05 eV on a centre and 1 point on a share nine times in ten, but another choice of orbitals often changes a share by 10 to 60% of itself, and typically moves a centre by 0.1 eV, or by 0.3 for an early metal's d and 0.7 for a metal's p."}, "notes": ["Our DFT code projects the states on free atoms' orbitals, made orthogonal by Löwdin's method, and our own script averages over energy, so counts and shares are approximate.", "A shell's centre is the mean energy of the middle 80% of its filled states, over all its element's atoms, and its marks are the means around their 10% and 90% points. Its count includes its share of the bonds, so a formally empty shell has one too.", "What a shell has below the lowest energy that is counted, as in the 2s bands of N, O and F, is left out, so its count can be short.", "Energies are from the Fermi level, and states are counted down to −12 eV. A shell may have gaps between its marks, so its centre is a mean and needn't be a level. Weight in a distant band can pull a mark far out, and the centre too.", "Densities of states are of both spins, and are converged to about 5%, except beside narrow peaks and in dips. Those at the Fermi level are averaged over about 0.1 eV, so beside a steep edge they take in its tail.", "The rest of the states lies in shells that aren't named, such as most elements' outer s, or in no orbital, as between the atoms. Most metals' empty p shells aren't projected on, so their neighbours' counts and shares take in part of that weight.", "These states are calculated without spin–orbit coupling, which would split Hf 5d."], "caution": "The crystal's structure or ground state is in some doubt; see the notes after the results.", "structure": {"cell": {"a": 11.876, "b": 3.177, "c": 5.552, "beta": 117.69}, "sites": [["Hf", "4i", 0.1255, 0, 0.4526], ["Hf", "4i", 0.374, 0, 0.034], ["N", "2a", 0, 0, 0], ["N", "4i", 0.2589, 0, 0.2572]], "relaxed_in": "r²SCAN", "starting_structure": "a calculated one from the Alexandria database"}, "values": {"filled_shells": {"Hf 5d": {"electrons_per_atom": 2.6, "centre_eV": -3.35, "lower_mark_eV": -6.7, "upper_mark_eV": -0.6}, "N 2p": {"electrons_per_atom": 4.1, "centre_eV": -5.42, "lower_mark_eV": -7.1, "upper_mark_eV": -3.6}}, "states_at_the_fermi_level_per_eV_per_atom": 0.38, "mean_states_per_eV_per_atom_in_ranges_from_the_fermi_level": {"−1.5 to 0 eV": 0.33, "−0.3 to 0 eV": 0.38, "0 to 0.3 eV": 0.35, "0 to 1.5 eV": 0.35}, "shares_at_the_fermi_level_percent": {"Hf 5d": 76, "N 2p": 14, "the rest": 10}, "states_at_the_fermi_level_per_eV_per_atom_of_its_element": {"Hf 5d": 0.5, "N 2p": 0.13}}, "ground_state": {"method": "r²SCAN", "program": "our DFT code", "energy_above_hull_meV_per_atom": 63, "magnetic_order": "none"}, "notes_on_the_results": {"notes": ["Within 1.5 eV of the Fermi level the density of states, per eV and atom and averaged over about 0.1 eV, is highest (0.41) at −1.05 eV. Within 1.5 eV of the Fermi level it is lowest (0.21) at −0.65 eV.", "The remaining notes are on the crystal's structure and ground state.", "Another structure of this formula, one from the Materials Project in space group R3m, lies 10 meV per atom below the crystal."]}, "run_times": {"this_property": ["Our DFT code, r²SCAN single point with density of states (7 atoms, 1,008 k-points, 6,776-point k-mesh for the density of states): 65 s on 16 vCPUs (AMD EPYC)."]}}